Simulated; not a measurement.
{"formula": "CsTlCdCl6", "space_group": "P312", "property": "band gap", "method": {"name": "HSE06, without phonons or spin–orbit coupling, but for the values that name the coupling", "program": "dft", "known_error": "In our tests on 31 oxides and halides of Zn, Cd, Ga, In, Ge, Sn or Sb, HSE06's gap was nearly always narrower than the measured one, by 0.55 eV on average."}, "notes": ["HSE06's band edges were sought on its k-mesh, at points where the ground state's bands lie at or near their edges, and where its own levels pointed to a narrower gap. So a place that symmetry doesn't fix is usually taken from those bands, and is only rough.", "The change that spin–orbit coupling makes to the gap is from HSE06 made self-consistent with it.", "Coordinates of k are in the reciprocal axes of the conventional cell."], "values": {"band_gap_eV": 3.74, "gap_type": "indirect, but nearly direct", "valence_top_at": "near k = (0, 0, 0.33)", "conduction_bottom_at": "Γ", "least_direct_gap_eV": 3.76, "least_direct_gap_at": "Γ", "band_gap_with_spin_orbit_eV": 3.72, "least_direct_gap_with_spin_orbit_eV": 3.74}, "structure": {"cell": {"a": 6.744, "c": 7.731}, "sites": [["Cs", "1a", 0, 0, 0], ["Tl", "1d", "1/3", "2/3", 0.5], ["Cd", "1f", "2/3", "1/3", 0.5], ["Cl", "6l", 0.0026, 0.3705, 0.3049]], "relaxed_in": "r²SCAN+rVV10", "starting_structure": "a calculated one from the Alexandria database"}, "ground_state": {"method": "r²SCAN+rVV10", "program": "dft", "energy_above_hull_meV_per_atom": 34, "band_gap_eV": 2.91, "band_gap_with_spin_orbit_eV": 2.9, "magnetic_order": "none"}, "notes_on_the_results": {"notes": ["At their nearest, the two edges' k-points lie 0.27 Å⁻¹ apart."]}, "run_times": {"this_property": ["HSE06 single point with band energies, 2 runs (9 atoms): 19 s (48 k-points, bands at 4 k-points) and 26 s (3×3×3 k-mesh, bands at 1 k-point) on 16 vCPUs.", "HSE06+SOC single point with band energies (9 atoms, 3×3×3 k-mesh, bands at 1 k-point): 2.3 min on 16 vCPUs (Intel Xeon).", "Together these used 49 vCPU-minutes."]}}